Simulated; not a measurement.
{"material": "amorphous SiO₂/largely crystalline HfO₂ with an oxide layer of 75% In and 25% Lu", "family": "dipole layers between amorphous silica and largely crystalline hafnia", "design": {"dopant": "In", "codopant": "Lu", "share": 25}, "added_cations_1e14_per_cm2": {"In": 5.44, "Lu": 1.81}, "method": "Learned potentials made this structure. NEP89 quenched the two films, and PET-MAD relaxed them, and then, with every mass set to 25 u, melted the middle of the stack at 5000 K, held it at 3200 K for 4.5 ps, cooled it to 1400 K in 9 ps and then to 100 K, and relaxed it. r²SCAN at 500 eV (PAW, Γ point, dipole correction) then relaxed it for up to 12 steps, towards 0.12 eV/Å. Atoms tagged 0 stayed where the potentials put them, and those tagged 2 moved as one body. The undoped stacks' and crystalline oxides' values were calculated beforehand in the DFT code, with the same PAW files. A threshold shift is the vacuum step of a blank, which is the same stack with a layer of HfO₂, less this stack's.", "check_against_measurements": "This method missed its check: for six elements, differences between mean shifts were 0.32 V off, where 0.25 was allowed and predicting no change gives 0.44. That supports a large change's direction, and not its size. The other quantities are unchecked. No measured shift was compared for In. No measured shift was compared for Lu.", "limits": "There is no silicon channel, gate metal or fixed charge, and the layer was put at the interface by hand. The potentials have no explicit long-range electrostatics. PET-MAD's energies favour large dipoles more than r²SCAN's do, so it probably exaggerates differences between layers. The slab's free faces can set its gap. The melt's height is fixed by an assumed volume for each oxide, which the added thickness mostly repeats.", "note": "This is one small glass. Its step scatters from glass to glass by 0.6 to 1.2 V, depending on the layer, so only the mean of many is a prediction. A state's shares are as the DFT code divides it among the atoms, and another division would give other shares.", "zero_of_the_shifts": "The blank only adds HfO₂ to HfO₂, which should shift nothing, yet its vacuum step lies 0.26 ± 0.05 V from that of the stack with no layer, for an unknown cause. So the zero of these shifts is unsure by about that much, and those from the blank were mostly more negative than the measured ones. This layer's mean shift is negative from the blank and positive from the stack with no layer, so the calculation doesn't show which way it moves a threshold.", "threshold_shift_of_all_cells_V": {"mean": -0.205, "standard_error": 0.072, "cells": 127, "mean_from_the_stack_with_no_layer": 0.057}, "r2SCAN": {"vacuum_step_hafnia_less_silica_eV": -1.895, "slab_gap_eV": 3.059, "highest_filled_state_shares": {"O": 0.96, "Si": 0.02, "Hf": 0.0, "In": 0.02, "Lu": 0.0}, "lowest_empty_state_shares": {"O": 0.56, "Si": 0.04, "Hf": 0.03, "In": 0.35, "Lu": 0.02}, "threshold_shift_V": 0.346, "largest_force_left_eV_per_angstrom": 0.092, "dopants": {"In": {"effective_coordination_number": 4.4, "oxygen_bond_angstrom": 2.098, "share_of_its_oxygens_on_Si": 0.55, "share_of_its_oxygens_on_Hf": 0.4}, "Lu": {"effective_coordination_number": 4.68, "oxygen_bond_angstrom": 2.176, "share_of_its_oxygens_on_Si": 0.5, "share_of_its_oxygens_on_Hf": 0.5}}, "Si_O_Si_bridges": 40, "oxygens_on_one_Si": 16, "O_O_bonds": 0}, "structure_from_the_learned_potentials": {"cell_angstrom": [10.5, 10.5, 29.0], "elements": "O O Si O O O O O O O Si O O O Si Si O O Si Si O O Si Si O O Si O Si Si O Si Si Si Si Si O Si Si O Si O Si O O O O O Si O O O O O O Si O O O O O O O Si O O Si O O O O O Hf O O Hf O O O O O Hf Hf Hf O Hf O O O O Hf O O O Hf O O Hf Hf O O O O O O O Hf O O O Hf Hf Hf O O O O O O O O Hf O O O Hf Hf Hf O Hf O Hf O O Hf O O O O Hf Hf Hf O O O O In O O In Lu O O In O Lu In In O In O O O O", "tags": "01011101001011010000100101111100011100000000010100001111011111011111100021121221221111222221221111221121121221112112212122112112122221121122122111111111111111111111", "positions_angstrom": [[8.918, 8.432, 8.394], [3.183, 1.358, 11.786], [9.775, 1.052, 7.161], [7.728, 10.004, 10.149], [6.454, 7.658, 16.665], [5.517, 0.468, 11.1], [4.837, 8.443, 7.992], [9.888, 8.712, 10.958], [6.283, 1.078, 8.608], [0.777, 1.049, 6.573], [10.368, 4.873, 16.372], [5.702, 6.305, 5.564], [0.472, 0.51, 11.219], [5.003, 6.681, 10.005], [7.134, 6.383, 6.436], [2.586, 2.389, 12.897], [3.78, 4.45, 5.309], [2.109, 9.531, 5.449], [1.842, 8.138, 6.29], [5.511, 2.351, 7.963], [9.552, 6.117, 13.426], [2.535, 3.349, 7.263], [4.111, 5.93, 5.96], [8.639, 3.331, 10.423], [6.579, 3.515, 7.74], [9.317, 10.001, 13.237], [0.38, 1.54, 9.977], [2.023, 3.731, 12.211], [10.43, 9.772, 12.081], [8.534, 8.635, 9.947], [4.159, 5.885, 7.584], [8.142, 3.76, 7.462], [2.794, 3.078, 8.832], [8.628, 9.522, 14.665], [2.092, 5.007, 11.155], [2.721, 9.026, 13.564], [8.94, 2.442, 6.861], [2.239, 0.499, 6.147], [9.228, 8.556, 6.804], [8.087, 7.658, 6.034], [5.133, 6.892, 8.427], [8.111, 5.044, 6.437], [3.501, 2.99, 5.998], [4.367, 2.756, 9.031], [4.866, 2.257, 6.488], [10.171, 2.836, 10.597], [2.849, 6.98, 5.641], [5.408, 4.739, 11.944], [3.508, 9.333, 8.322], [3.264, 0.193, 7.428], [6.653, 6.576, 7.979], [2.259, 8.384, 7.859], [9.074, 0.176, 15.764], [1.138, 9.158, 12.981], [0.748, 5.826, 11.041], [3.965, 0.03, 11.248], [0.204, 7.961, 6.347], [2.483, 4.393, 9.702], [7.587, 2.113, 10.572], [7.851, 7.31, 10.511], [5.464, 7.253, 12.628], [1.544, 1.635, 13.902], [8.663, 4.085, 8.973], [6.77, 0.788, 10.133], [3.476, 9.884, 9.834], [8.362, 4.439, 11.556], [4.838, 6.216, 11.564], [1.822, 1.888, 9.361], [4.871, 2.764, 19.531], [9.102, 10.183, 6.552], [2.8, 1.732, 5.216], [9.939, 0.973, 8.781], [10.33, 7.966, 23.357], [5.113, 7.962, 19.331], [8.601, 4.716, 20.022], [6.83, 2.718, 23.36], [1.632, 10.373, 20.097], [1.583, 4.012, 23.732], [3.33, 1.243, 21.97], [3.222, 9.995, 14.745], [10.328, 9.218, 21.774], [3.33, 2.717, 23.358], [5.293, 1.184, 18.406], [3.334, 9.047, 19.47], [0.369, 4.588, 17.891], [10.208, 8.837, 19.621], [8.58, 1.573, 23.784], [3.33, 6.494, 21.972], [6.831, 6.493, 21.972], [8.579, 9.262, 23.732], [8.58, 5.381, 22.259], [9.987, 2.051, 18.964], [10.331, 6.496, 21.968], [1.579, 1.571, 23.782], [10.267, 1.802, 15.007], [6.422, 4.882, 17.837], [10.332, 10.17, 18.119], [10.446, 3.836, 19.685], [3.33, 7.967, 23.359], [5.08, 1.571, 23.784], [5.069, 10.44, 20.104], [1.648, 7.898, 19.834], [10.33, 1.244, 21.971], [3.316, 5.223, 18.033], [3.4, 0.368, 18.041], [5.081, 6.821, 23.784], [6.989, 3.444, 16.531], [6.829, 9.217, 21.775], [10.329, 3.968, 21.778], [7.06, 9.339, 14.468], [6.771, 9.064, 19.679], [8.646, 0.87, 17.916], [6.832, 7.966, 23.359], [6.89, 3.964, 14.634], [8.278, 7.882, 19.252], [5.076, 4.012, 23.732], [8.577, 4.013, 23.734], [3.072, 7.889, 17.75], [6.83, 1.244, 21.972], [4.854, 5.968, 15.327], [8.582, 6.821, 23.784], [5.08, 0.131, 22.259], [8.568, 10.34, 20.089], [1.545, 5.234, 20.1], [3.33, 3.967, 21.774], [3.373, 4.118, 19.677], [6.68, 4.038, 19.658], [1.579, 0.131, 22.257], [5.097, 5.21, 20.203], [5.08, 5.381, 22.26], [5.079, 9.261, 23.732], [8.579, 0.132, 22.259], [6.83, 3.966, 21.776], [3.687, 9.34, 12.3], [1.64, 6.545, 18.25], [1.578, 9.262, 23.73], [0.088, 3.824, 15.186], [5.298, 2.154, 16.578], [3.33, 9.216, 21.775], [10.33, 2.717, 23.36], [1.358, 1.099, 18.497], [1.579, 5.382, 22.26], [1.579, 6.821, 23.784], [7.18, 2.351, 18.582], [8.71, 2.43, 16.549], [1.364, 1.58, 16.555], [4.97, 4.5, 13.898], [9.36, 8.168, 15.266], [1.88, 2.744, 19.502], [5.846, 7.692, 14.575], [3.259, 1.32, 15.616], [8.772, 5.229, 16.404], [10.367, 7.439, 18.143], [4.868, 6.569, 17.451], [0.866, 6.149, 16.132], [8.478, 7.224, 17.085], [8.74, 4.218, 13.639], [0.575, 7.167, 14.344], [6.839, 10.332, 18.039], [9.35, 6.29, 11.347], [9.162, 2.259, 13.531], [2.566, 7.532, 14.138], [3.208, 6.039, 11.719], [3.765, 2.783, 14.007]]}, "structure_after_r2SCAN": {"cell_angstrom": [10.5, 10.5, 29.0], "elements": "O O Si O O O O O O O Si O O O Si Si O O Si Si O O Si Si O O Si O Si Si O Si Si Si Si Si O Si Si O Si O Si O O O O O Si O O O O O O Si O O O O O O O Si O O Si O O O O O Hf O O Hf O O O O O Hf Hf Hf O Hf O O O O Hf O O O Hf O O Hf Hf O O O O O O O Hf O O O Hf Hf Hf O O O O O O O O Hf O O O Hf Hf Hf O Hf O Hf O O Hf O O O O Hf Hf Hf O O O O In O O In Lu O O In O Lu In In O In O O O O", "tags": "01011101001011010000100101111100011100000000010100001111011111011111100021121221221111222221221111221121121221112112212122112112122221121122122111111111111111111111", "positions_angstrom": [[8.918, 8.432, 8.394], [3.219, 1.271, 11.747], [9.775, 1.052, 7.161], [7.805, 10.058, 10.142], [6.555, 7.488, 16.566], [5.574, 0.435, 11.091], [4.837, 8.443, 7.992], [9.892, 8.68, 10.969], [6.283, 1.078, 8.608], [0.777, 1.049, 6.573], [10.507, 4.642, 16.19], [5.702, 6.305, 5.564], [0.522, 0.476, 11.174], [4.976, 6.664, 9.995], [7.134, 6.383, 6.436], [2.592, 2.331, 12.81], [3.78, 4.45, 5.309], [2.109, 9.531, 5.449], [1.842, 8.138, 6.29], [5.511, 2.351, 7.963], [9.652, 6.04, 13.362], [2.535, 3.349, 7.263], [4.111, 5.93, 5.96], [8.627, 3.338, 10.421], [6.579, 3.515, 7.74], [9.621, 10.006, 13.335], [0.38, 1.539, 9.968], [2.002, 3.66, 12.12], [10.574, 9.712, 12.031], [8.539, 8.656, 9.942], [4.159, 5.885, 7.584], [8.142, 3.76, 7.462], [2.794, 3.078, 8.832], [8.768, 9.308, 14.595], [2.025, 4.967, 11.095], [2.849, 8.927, 13.476], [8.94, 2.442, 6.861], [2.239, 0.499, 6.147], [9.228, 8.556, 6.804], [8.087, 7.658, 6.034], [5.133, 6.892, 8.427], [8.111, 5.044, 6.437], [3.501, 2.99, 5.998], [4.367, 2.756, 9.031], [4.866, 2.257, 6.488], [10.144, 2.808, 10.618], [2.849, 6.98, 5.641], [5.154, 4.489, 11.715], [3.508, 9.333, 8.322], [3.264, 0.193, 7.428], [6.653, 6.576, 7.979], [2.259, 8.384, 7.859], [9.015, -0.024, 15.72], [1.326, 9.004, 12.772], [0.652, 5.727, 10.944], [4.039, -0.031, 11.232], [0.204, 7.961, 6.347], [2.472, 4.416, 9.644], [7.563, 2.141, 10.57], [7.809, 7.362, 10.516], [5.487, 6.855, 12.654], [1.552, 1.514, 13.764], [8.663, 4.085, 8.973], [6.798, 0.802, 10.119], [3.481, 9.853, 9.84], [8.32, 4.443, 11.554], [4.735, 6.044, 11.473], [1.823, 1.9, 9.372], [4.935, 2.517, 19.37], [9.102, 10.183, 6.552], [2.8, 1.732, 5.216], [9.939, 0.973, 8.781], [10.401, 7.698, 23.188], [5.185, 7.711, 19.194], [8.672, 4.474, 19.862], [6.9, 2.45, 23.19], [1.68, 10.115, 19.934], [1.653, 3.744, 23.562], [3.4, 0.975, 21.801], [3.278, 9.929, 14.655], [10.399, 8.95, 21.604], [3.401, 2.449, 23.188], [5.342, 0.944, 18.24], [3.398, 8.814, 19.305], [0.434, 4.349, 17.728], [10.292, 8.594, 19.462], [8.651, 1.304, 23.615], [3.4, 6.226, 21.803], [6.902, 6.225, 21.802], [8.649, 8.993, 23.562], [8.651, 5.113, 22.09], [10.038, 1.817, 18.821], [10.402, 6.228, 21.799], [1.65, 1.302, 23.613], [10.245, 1.563, 14.818], [6.544, 4.671, 17.672], [10.382, 9.921, 17.967], [10.516, 3.595, 19.516], [3.401, 7.699, 23.19], [5.15, 1.303, 23.614], [5.132, 10.191, 19.935], [1.734, 7.65, 19.679], [10.4, 0.976, 21.802], [3.394, 4.964, 17.88], [3.435, 0.172, 17.884], [5.151, 6.553, 23.614], [7.013, 3.209, 16.347], [6.9, 8.948, 21.606], [10.4, 3.7, 21.608], [7.273, 8.992, 14.174], [6.841, 8.823, 19.505], [8.692, 0.653, 17.773], [6.902, 7.698, 23.189], [6.907, 3.856, 14.498], [8.351, 7.641, 19.097], [5.146, 3.744, 23.563], [8.647, 3.745, 23.564], [3.163, 7.654, 17.611], [6.901, 0.976, 21.803], [4.902, 5.792, 15.265], [8.653, 6.552, 23.615], [5.15, -0.137, 22.09], [8.626, 10.097, 19.93], [1.619, 4.988, 19.935], [3.4, 3.699, 21.604], [3.436, 3.856, 19.517], [6.754, 3.794, 19.491], [1.649, -0.137, 22.087], [5.166, 4.955, 20.032], [5.15, 5.113, 22.09], [5.15, 8.993, 23.563], [8.649, -0.136, 22.089], [6.9, 3.698, 21.606], [3.898, 9.239, 12.277], [1.732, 6.297, 18.099], [1.649, 8.994, 23.56], [0.218, 3.58, 15.023], [5.331, 1.958, 16.432], [3.401, 8.948, 21.605], [10.401, 2.449, 23.19], [1.391, 0.856, 18.336], [1.65, 5.114, 22.09], [1.649, 6.553, 23.615], [7.223, 2.111, 18.428], [8.746, 2.247, 16.398], [1.316, 1.364, 16.414], [5.018, 4.411, 13.74], [9.564, 8.02, 15.224], [1.934, 2.499, 19.332], [5.907, 7.505, 14.524], [3.249, 1.256, 15.503], [8.918, 5.04, 16.152], [10.452, 7.177, 18.005], [4.971, 6.33, 17.345], [1.038, 5.899, 15.981], [8.579, 6.979, 16.95], [8.824, 4.15, 13.61], [0.74, 7.004, 14.25], [6.89, 10.107, 17.884], [9.294, 6.287, 11.312], [9.094, 2.172, 13.446], [2.714, 7.456, 14.111], [3.1, 6.045, 11.659], [3.743, 2.738, 13.934]]}, "run_times": ["melt and quench of 2 cells with the learned potential PET-MAD, 64 runs (164 atoms): 2,206 to 5,253 s each on 4 vCPUs (AMD EPYC, Intel Xeon).", "r²SCAN relaxation, 128 runs (164 atoms): 121 to 874 s each on 16 vCPUs (AMD EPYC, Intel Xeon).", "HSE06 single point, 4 runs (164 atoms): 380 to 559 s each on 16 vCPUs (AMD EPYC)."]}